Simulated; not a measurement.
{"formula": "MgCuP", "space_group": "P-62m", "property": "plasma frequency and Fermi velocity", "method": {"name": "r²SCAN", "program": "The DFT code and BoltzTraP2 26.3.1", "known_error": "In our tests on 28 metals, its plasma frequencies missed the measured ones by 13% in the median and were mostly too high, most of all in the magnets Fe and FeSn, at 1.7 and 2.6 times the measured."}, "caution": "Some of these results are doubtful; see the notes after them.", "structure": {"cell": {"a": 6.315, "c": 3.8}, "sites": [["Mg", "3f", 0.4115, 0, 0], ["Cu", "3g", 0.7492, 0, 0.5], ["P", "1a", 0, 0, 0], ["P", "2d", "1/3", "2/3", 0.5]], "relaxed_in": "r²SCAN", "starting_structure": "a calculated one from the Open Quantum Materials Database"}, "values": {"plasma_frequency_eV": null, "rms_fermi_velocity_1e5_m_per_s": null, "resistivity_times_mean_free_path_1e-16_ohm_m2": null}, "ground_state": {"method": "r²SCAN", "program": "dft", "energy_above_hull_meV_per_atom": 9, "magnetic_order": "none"}, "notes_on_the_results": {"notes": ["BoltzTraP2 interpolated the bands from 351 irreducible k-points. The sums over the Fermi surface are at 300 K, without spin–orbit coupling. The plasma frequency is Drude's, unscreened. All electrons are taken to have one mean free path λ, which isn't calculated. Correlations that make electrons heavier are left out. The figures below failed a check, so they are only a guide, and aren't given as values.", "The plasma frequency is 0.19 eV in the ab plane and 0.33 along c, with a root mean square of 0.25. The root-mean-square velocity is 2.59 × 10⁵ m/s. On their own k-mesh, these sums have 0.005 states per eV and atom at the Fermi level.", "The resistivity times λ is 3100 × 10⁻¹⁶ Ω m² in the ab plane and 1500 along c, with a harmonic mean of 2200. A product of over 999 isn't given as a value, since it is only rough, and the k-mesh's noise can make it far too low.", "With under 0.02 states per eV and atom at the Fermi level the sums are unsure, since the k-meshes may miss or misjudge such small pockets of carriers. The valence and conduction bands overlap by next to nothing, if at all, so the number of carriers depends strongly on the temperature.", "A plasma frequency under 0.2 eV may be mostly the k-mesh's noise.", "The remaining notes are on the crystal's structure and ground state.", "The crystal lies 9 meV per atom above another structure of this formula, one from the Materials Project in space group Pnma.", "The ground state's bands, in r²SCAN, touch or overlap only slightly, and that functional can close a real gap."]}, "run_times": {"this_property": ["r²SCAN single point with band energies, 2 runs (9 atoms, 200 k-points): 12 s (bands at 70 k-points) and 18 s (bands at 144 k-points) on 4 vCPUs (AMD EPYC).", "r²SCAN single point with band energies, 3 runs (9 atoms, 200 k-points): from 10 s to 14 s (both of those: bands at 320 k-points) on 16 vCPUs (AMD EPYC), summing to 34 s.", "BoltzTraP2, band interpolation and Boltzmann transport, 3 runs (9 atoms, 5 bands): from 4 s (70 irreducible k-points) to 4 s (351 irreducible k-points) on 4 vCPUs (AMD EPYC), summing to 12 s.", "Together these used 12 vCPU-minutes."]}}